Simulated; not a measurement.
{"formula": "BaSnTeO6", "space_group": "P-31c", "property": "orbital make-up of the electronic states", "method": {"name": "r²SCAN, with Löwdin's projections of the states", "program": "our DFT code", "known_error": "In our tests on 61 crystals, our DFT code and VASP agreed within 0.05 eV on a centre and 1 point on a share nine times in ten, but another choice of orbitals often changes a share by 10 to 60% of itself, and typically moves a centre by 0.1 eV, or by 0.3 for an early metal's d and 0.7 for a metal's p."}, "notes": ["Our DFT code projects the states on free atoms' orbitals, made orthogonal by Löwdin's method, and our own script averages over energy, so counts and shares are approximate.", "A shell's centre is the mean energy of the middle 80% of its filled states, over all its element's atoms, and its marks are the means around their 10% and 90% points. Its count includes its share of the bonds, so a formally empty shell has one too.", "What a shell has below the lowest energy that is counted, as in the 2s bands of N, O and F, is left out, so its count can be short.", "Energies are from the valence-band top, and states are counted down to −12 eV, or −17 for Ba 5p, Sn 5s and Te 5s. A shell may have gaps between its marks, so its centre is a mean and needn't be a level. Weight in a distant band can pull a mark far out, and the centre too.", "The shares of the highest filled and the lowest empty state are means over any states that are degenerate with them. Those within 0.3 eV can differ, since a flatter band nearby can outweigh that state.", "The empty d shell of Ba is projected on for the shares, and not for the counts.", "The d shell of Ba is wide enough to take in part of the neighbours' states, so its weight in the filled states can be too high.", "These states are calculated without spin–orbit coupling, which would split Ba 5p, Sn 5p and Te 5p.", "The remaining notes are on the crystal's structure and ground state.", "The gap in r²SCAN is typically 20 to 30% too narrow, by our tests."], "caution": "Some of these results are doubtful; see the notes after them.", "structure": {"cell": {"a": 5.353, "c": 11.553}, "sites": [["Ba", "2b", 0, 0, 0], ["Sn", "2c", "1/3", "2/3", 0.25], ["Te", "2d", "2/3", "1/3", 0.25], ["O", "12i", 0.0185, 0.3924, 0.6536]], "relaxed_in": "r²SCAN", "starting_structure": "a calculated one from the Alexandria database"}, "values": {"filled_shells": {"Ba 5p": {"electrons_per_atom": 5.9, "centre_eV": -9.73, "lower_mark_eV": -10.0, "upper_mark_eV": -8.4}, "Sn 5s": {"electrons_per_atom": 0.7, "centre_eV": -5.82, "lower_mark_eV": -8.9, "upper_mark_eV": -5.0}, "Sn 5p": {"electrons_per_atom": 0.9, "centre_eV": -3.31, "lower_mark_eV": -5.2, "upper_mark_eV": -1.7}, "Te 5s": {"electrons_per_atom": 0.7, "centre_eV": -8.82, "lower_mark_eV": -10.0, "upper_mark_eV": -7.9}, "Te 5p": {"electrons_per_atom": 1.3, "centre_eV": -4.57, "lower_mark_eV": -5.2, "upper_mark_eV": -3.7}, "O 2p": {"electrons_per_atom": 5.1, "centre_eV": -1.8, "lower_mark_eV": -5.2, "upper_mark_eV": -0.2}}, "shares_within_0.3_eV_of_the_valence_band_top_percent": {"O 2p": 96, "Ba 5d": 1, "the rest": 2}, "shares_within_0.3_eV_of_the_conduction_band_bottom_percent": {"O 2p": 29, "Te 5s": 16, "Sn 5s": 12, "the rest": 43}, "shares_of_the_highest_filled_state_percent": {"O 2p": 97, "the rest": 2}, "shares_of_the_lowest_empty_state_percent": {"O 2p": 25, "Te 5s": 15, "Sn 5s": 11, "the rest": 48}}, "ground_state": {"method": "r²SCAN", "program": "our DFT code", "energy_above_hull_meV_per_atom": 0, "magnetic_order": "none"}, "notes_on_the_results": {"notes": ["The highest energy at which Ba 5p holds most of the states is −9.55 eV, and the next band begins 0.15 eV above that.", "The rest of the states lies in shells that aren't named, such as most elements' outer s, or in no orbital, as between the atoms. At the conduction-band bottom it is so large that the named shells are a poor description. Most metals' empty p shells aren't projected on, so their neighbours' counts and shares take in part of that weight."]}, "run_times": {"this_property": ["Our DFT code, r²SCAN single point with density of states, 2 runs (18 atoms, 108 k-points, 720-point k-mesh for the density of states): 17 to 18 s each on 16 vCPUs (AMD EPYC).", "Of these, the runs added for the analysis of the shells (methods run: r²SCAN) used 4.5 vCPU-minutes.", "Of these, the runs added for the analysis of the band edges (methods run: r²SCAN) used 4.8 vCPU-minutes.", "A calculation may also rest on runs that weren't added for it."]}}